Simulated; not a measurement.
{"formula": "Zn2WO4", "space_group": "C2/c", "property": "point defect", "of": {"defect": "interstitial H"}, "method": {"name": "r²SCAN supercell at one k-point, searched from several starting structures in PBEsol, corrected for its size, and set against HSE06's band edges", "program": "VASP 6.6.1, with our DFT code for the band edges and the permittivity, and pydefect 0.10.1 for the correction", "known_error": "Hydrogen's levels were 0.07 eV from measured ones on average in eight semiconductors; formation energies were 0.5 eV off for Schottky and Frenkel pairs, nearly all in halides, and a like calculation of neutral oxygen vacancies was 0.8 eV off."}, "notes": ["Charges from +1 to −1 were calculated, in a supercell of 70 atoms whose images lie 10.2 Å apart. There, at one mean-value k-point, away from Γ, VASP relaxed 13 defect structures with PBEsol, and then, with r²SCAN, the best at each charge that the defect held. A relaxation stops, often at its first step in the second functional, once it is predicted to gain under 4 meV more in the first or 8 meV in the second, and that gain is counted. One that runs out of steps may have up to 50 meV left. The size correction (after Kumagai and Oba) uses a static permittivity of 13 to 31 by axis.", "Only its likeliest places were calculated, so a lower one may have been missed. Only the nearest neighbours are listed, so longer bonds may be left out.", "The remaining notes are on the crystal's structure and ground state.", "The gap in r²SCAN is typically 20 to 30% too narrow, by our tests."], "values": {"host_band_gap_eV": 1.87, "stable_charges": [1, -1], "transition_levels": [{"charges": "+1/-1", "above_valence_band_eV": 1.27, "below_conduction_band_eV": 0.6}], "formation_energy_with_fermi_level_at_valence_band_top_eV": {"+1": -0.07, "-1": 2.46}, "formation_energy_with_fermi_level_in_mid_gap_eV": 0.86, "growth_for_these_energies": {"favours_the_defect": "most", "chemical_potentials_from_elements_at_0_K_eV": {"H": -0.71}, "in_equilibrium_with": ["H₂ gas at 1000 K and 1 bar"]}}, "structure": {"cell": {"a": 7.924, "b": 10.906, "c": 4.787, "beta": 115.23}, "sites": [["Zn", "8f", 0.1433, 0.1192, 0.4662], ["W", "4e", 0, 0.6029, 0.25], ["O", "8f", 0.1522, 0.4502, 0.1577], ["O", "8f", 0.1512, 0.2948, 0.676]], "relaxed_in": "r²SCAN", "starting_structure": "a calculated one from the Open Quantum Materials Database"}, "ground_state": {"method": "r²SCAN", "program": "our DFT code", "energy_above_hull_meV_per_atom": 92, "magnetic_order": "none"}, "notes_on_the_results": {"notes": ["Aligned by the mean electrostatic potential, HSE06's valence-band top lies 0.14 eV below r²SCAN's, and its conduction-band bottom 0.36 eV above r²SCAN's, whose gap is 1.37 eV with the supercell's settings. These values leave out spin–orbit coupling, which narrows the ground state's gap by 0.05 eV. Unless it is said below, a deep level stays put while those edges move, so its depth changes by that edge's shift.", "The level (+1/−1) takes more than one electron at once (negative U), and there the charge 0 lies 0.14 eV higher with its electron self-trapped (and its self-interaction taken out).", "At a charge of +1, it has 2 Zn at 1.62 Å. At a charge of −1, it has 2 Zn at 1.65 Å.", "The following capture's numbers are only for information, and aren't settled, since one of its two states is never stable. At a charge of 0 the defect can capture a hole from the valence-band top, which frees 1.41 eV. The atoms then move, by 3.3 amu^½ Å in mass-weighted distance, and give 0.61 eV to phonons, so the emission peaks at 0.80 eV. Of that relaxation, 0.20 eV is the correction for the cell's size, mostly for the ions' polarisation beyond it. The motion and its forces are only those within the cell. By the forces that set off that motion, the phonons' mean energy is 71 meV, and so the Huang–Rhys factor is 8.6. That makes the band 0.49 eV wide at half its height in the cold, and 0.52 eV at 300 K. The two states' parabolas cross 0.26 eV up, which is the classical barrier to capture without light. Any error in HSE06's gap passes into these energies. This capture is at the level (+1/0), 1.41 eV above the valence-band top and 0.46 eV below the conduction-band bottom. That isn't among the levels above, since the state at a charge of 0 misses being stable by 0.14 eV where it comes nearest. In that state the electron traps itself. 65% of its orbital is on one W, with 8% on one O nearby. The W's 6 bonds to O, of 1.78 to 2.20 Å, change by between −0.04 and +0.09 Å. Farther out, one Zn at 3.54 Å moves most, by 0.31 Å.", "With the Fermi level at the valence-band top, the formation energy is 1.33 eV at a charge of 0. By these runs that charge is never stable.", "H₂ is taken as no richer than at 1000 K and 1 bar, and all else is at 0 K. Steam and hydrogen's other gaseous compounds are counted only as solids at 0 K, so in a crystal that hydrogen reduces easily the true formation energy is higher. With the Fermi level less than 0.07 eV above the valence-band top its energy is below zero, so it would form until it had pushed the Fermi level back."]}, "run_times": {"this_property": ["Our DFT code, r²SCAN single point (14 atoms, 60 k-points): 7 s on 4 vCPUs (AMD EPYC).", "Our DFT code, HSE06 single point with band energies (14 atoms, 90 k-points, bands at 4 k-points): 2.4 min on 16 vCPUs (AMD EPYC).", "Our DFT code, r²SCAN single point with band energies (14 atoms, 96 k-points, bands at 4 k-points): 11 s on 4 vCPUs (AMD EPYC).", "Our DFT code, r²SCAN DFPT Γ-point phonons, permittivity and Born charges with their ground state (14 atoms, 144 k-points, further k-points of its own for the field's response): 2.7 min on 16 vCPUs (AMD EPYC).", "pydefect, finite-size charge corrections, 21 runs: 2 to 3 s each on 4 vCPUs (AMD EPYC), summing to 47 s.", "Its runs, timed or not, include those on the perfect crystal, and any on an element, but not those behind its hull of competing phases."]}}